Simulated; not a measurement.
{"series": "On CaF₂(111), one Ca atom takes 1 of an anionic ligand in exchange for the surface's halide", "what_changes": "the ligand", "about": "These values are gathered from the members' own records, and the series may have further members that aren't given here. A pair of members is compared in the methods that have both. The methods disagree on it if two put it in opposite orders, each by more than any stated margin, and it's otherwise too close to tell if one is within that margin. Signs are counted likewise. A percentage is null where the mean size is within the margin. Agreement between methods doesn't show that they're right.", "quantities": [{"quantity": "the energy to take up the last ligand from its acid, in eV", "methods_and_checks": ["A model of a step in thermal atomic layer etching. Materials and reagents are varied systematically, so this pair needn't be a known or workable etch. Each value is the energy of its equation's right side less the left, so a large positive one is a very unfavourable step. What isn't in square brackets is a gas. Each gas is the one written molecule, though some would condense or form dimers, as those of Al and Ga do strongly. Plane-wave PAW DFT, with no zero-point terms. Learned potentials proposed the structures, r²SCAN+rVV10 converged them, and any other method is a single point on those. RPBE has no dispersion term, so can put a state that dispersion binds, as it does a large adsorbed molecule, far too high. This sort missed our check against the temperatures at which chlorosilanes and TiCl₄ begin to etch fluoride powders, which tests only an order. Over 17 cases, the energy of an atom's whole removal from one flat face in r²SCAN+rVV10 put 28 of 38 like pairs (74%) in the measured order, where the mark was 75% and chance gives 50%. Those cases rest on seven slabs, and no other ligand or sort of surface was tested. With two or more ligands on the atom, one search alone can miss a far lower form. "], "members": [{"member": "Br", "note": "[surface] + HBr → [Ca with 1 Br] + HF.", "r²SCAN+rVV10": -0.27, "HSE06-D3(BJ)": -0.45, "rev-vdW-DF2": -0.15, "RPBE": -0.01, "ωB97M-V": -0.28}, {"member": "CH₃", "note": "[surface] + CH₄ → [Ca with 1 CH₃] + HF.", "r²SCAN+rVV10": 3.21, "HSE06-D3(BJ)": 3.06, "rev-vdW-DF2": 3.15, "RPBE": 3.21, "ωB97M-V": 3.14}, {"member": "CH₃COO", "note": "[surface] + CH₃COOH → [Ca with 1 CH₃COO] + HF.", "r²SCAN+rVV10": 0.14, "HSE06-D3(BJ)": 0.04, "rev-vdW-DF2": 0.18, "RPBE": 0.48, "ωB97M-V": 0.12}, {"member": "Cl", "note": "[surface] + HCl → [Ca with 1 Cl] + HF.", "r²SCAN+rVV10": -0.19, "HSE06-D3(BJ)": -0.33, "rev-vdW-DF2": -0.11, "RPBE": 0.01, "ωB97M-V": -0.2}, {"member": "C₂H₅", "note": "[surface] + C₂H₆ → [Ca with 1 C₂H₅] + HF.", "r²SCAN+rVV10": 3.34, "HSE06-D3(BJ)": 3.18, "rev-vdW-DF2": 3.3, "RPBE": 3.55, "ωB97M-V": 3.29}, {"member": "H", "note": "[surface] + H₂ → [Ca with 1 H] + HF.", "r²SCAN+rVV10": 2.54, "HSE06-D3(BJ)": 2.32, "rev-vdW-DF2": 2.46, "RPBE": 2.31, "ωB97M-V": 2.42}, {"member": "HCOO", "note": "[surface] + HCOOH → [Ca with 1 HCOO] + HF.", "r²SCAN+rVV10": 0.13, "HSE06-D3(BJ)": 0.06, "rev-vdW-DF2": 0.18, "RPBE": 0.43, "ωB97M-V": 0.13}, {"member": "I", "note": "[surface] + HI → [Ca with 1 I] + HF.", "r²SCAN+rVV10": -0.2, "HSE06-D3(BJ)": -0.46, "rev-vdW-DF2": -0.05, "RPBE": 0.12, "ωB97M-V": -0.22}, {"member": "Me₂amd", "note": "[surface] + H(Me₂amd) → [Ca with 1 Me₂amd] + HF. Me₂amd is N,N'-dimethylacetamidinate.", "r²SCAN+rVV10": 1.32, "HSE06-D3(BJ)": 1.16, "rev-vdW-DF2": 1.37, "RPBE": 2.0, "ωB97M-V": 1.32}, {"member": "NMe₂", "note": "[surface] + HNMe₂ → [Ca with 1 NMe₂] + HF. NMe₂ is dimethylamide.", "r²SCAN+rVV10": 2.2, "HSE06-D3(BJ)": 2.07, "rev-vdW-DF2": 2.19, "RPBE": 2.67, "ωB97M-V": 2.21}, {"member": "OCH₃", "note": "[surface] + CH₃OH → [Ca with 1 OCH₃] + HF.", "r²SCAN+rVV10": 0.82, "HSE06-D3(BJ)": 0.7, "rev-vdW-DF2": 0.75, "RPBE": 0.89, "ωB97M-V": 0.8}, {"member": "acac", "note": "[surface] + Hacac → [Ca with 1 acac] + HF. acac is acetylacetonate.", "r²SCAN+rVV10": 0.5, "HSE06-D3(BJ)": 0.33, "rev-vdW-DF2": 0.57, "RPBE": 1.05, "ωB97M-V": 0.43}, {"member": "hfac", "note": "[surface] + Hhfac → [Ca with 1 hfac] + HF. With 1 hfac, a ligand is mainly bonded to a neighbouring Ca atom. hfac is hexafluoroacetylacetonate.", "r²SCAN+rVV10": 0.07, "HSE06-D3(BJ)": 0.09, "rev-vdW-DF2": 0.29, "RPBE": 1.08, "ωB97M-V": 0.09}], "agreement": {"margin": 0.03, "all methods but RPBE": {"on_each_member's_sign": {"agree": 13, "disagree": 0}, "on_each_pair's_order": {"agree": 73, "disagree": 3, "too_close_to_tell": 2}}, "all methods": {"on_each_member's_sign": {"agree": 10, "disagree": 1, "too_close_to_tell": 2}, "on_each_pair's_order": {"agree": 68, "disagree": 6, "too_close_to_tell": 4}}, "HSE06-D3(BJ) against r²SCAN+rVV10": {"on_each_member's_sign": {"agree": 13, "disagree": 0}, "on_each_pair's_order": {"agree": 73, "disagree": 1, "too_close_to_tell": 4}, "mean_difference": -0.142, "mean_absolute_difference_as_percent_of_the_mean_size": 12.6, "mean_absolute_difference_in_changes_between_members_as_percent_of_their_mean_size": 5.0}, "rev-vdW-DF2 against r²SCAN+rVV10": {"on_each_member's_sign": {"agree": 13, "disagree": 0}, "on_each_pair's_order": {"agree": 74, "disagree": 2, "too_close_to_tell": 2}, "mean_difference": 0.04, "mean_absolute_difference_as_percent_of_the_mean_size": 7.0, "mean_absolute_difference_in_changes_between_members_as_percent_of_their_mean_size": 7.0}, "ωB97M-V against r²SCAN+rVV10": {"on_each_member's_sign": {"agree": 13, "disagree": 0}, "on_each_pair's_order": {"agree": 75, "disagree": 0, "too_close_to_tell": 3}, "mean_difference": -0.0277, "mean_absolute_difference_as_percent_of_the_mean_size": 2.8, "mean_absolute_difference_in_changes_between_members_as_percent_of_their_mean_size": 2.9}, "RPBE against r²SCAN+rVV10": {"on_each_member's_sign": {"agree": 10, "disagree": 1, "too_close_to_tell": 2}, "on_each_pair's_order": {"agree": 69, "disagree": 5, "too_close_to_tell": 4}, "mean_difference": 0.322, "mean_absolute_difference_as_percent_of_the_mean_size": 31.1, "mean_absolute_difference_in_changes_between_members_as_percent_of_their_mean_size": 23.5}}}, {"quantity": "the energy for the atom to leave with its ligands, in eV", "methods_and_checks": ["A model of a step in thermal atomic layer etching. Materials and reagents are varied systematically, so this pair needn't be a known or workable etch. Each value is the energy of its equation's right side less the left, so a large positive one is a very unfavourable step. What isn't in square brackets is a gas. Each gas is the one written molecule, though some would condense or form dimers, as those of Al and Ga do strongly. Plane-wave PAW DFT, with no zero-point terms. Learned potentials proposed the structures, r²SCAN+rVV10 converged them, and any other method is a single point on those. RPBE has no dispersion term, so can put a state that dispersion binds, as it does a large adsorbed molecule, far too high. This sort missed our check against the temperatures at which chlorosilanes and TiCl₄ begin to etch fluoride powders, which tests only an order. Over 17 cases, the energy of an atom's whole removal from one flat face in r²SCAN+rVV10 put 28 of 38 like pairs (74%) in the measured order, where the mark was 75% and chance gives 50%. Those cases rest on seven slabs, and no other ligand or sort of surface was tested. With two or more ligands on the atom, one search alone can miss a far lower form. "], "members": [{"member": "Br", "note": "[Ca with 1 Br] → [vacancy] + CaFBr.", "r²SCAN+rVV10": 6.43, "HSE06-D3(BJ)": 6.44, "rev-vdW-DF2": 5.81, "RPBE": 4.45, "ωB97M-V": 6.51}, {"member": "CH₃", "note": "[Ca with 1 CH₃] → [vacancy] + CaF(CH₃).", "r²SCAN+rVV10": 6.12, "HSE06-D3(BJ)": 6.04, "rev-vdW-DF2": 5.47, "RPBE": 4.18, "ωB97M-V": 6.18}, {"member": "CH₃COO", "note": "[Ca with 1 CH₃COO] → [vacancy] + CaF(CH₃COO).", "r²SCAN+rVV10": 5.99, "HSE06-D3(BJ)": 5.97, "rev-vdW-DF2": 5.39, "RPBE": 3.99, "ωB97M-V": 6.09}, {"member": "Cl", "note": "[Ca with 1 Cl] → [vacancy] + CaFCl.", "r²SCAN+rVV10": 6.48, "HSE06-D3(BJ)": 6.46, "rev-vdW-DF2": 5.86, "RPBE": 4.54, "ωB97M-V": 6.56}, {"member": "C₂H₅", "note": "[Ca with 1 C₂H₅] → [vacancy] + CaF(C₂H₅).", "r²SCAN+rVV10": 6.12, "HSE06-D3(BJ)": 6.09, "rev-vdW-DF2": 5.5, "RPBE": 4.07, "ωB97M-V": 6.22}, {"member": "H", "note": "[Ca with 1 H] → [vacancy] + CaHF.", "r²SCAN+rVV10": 6.3, "HSE06-D3(BJ)": 6.23, "rev-vdW-DF2": 5.7, "RPBE": 4.6, "ωB97M-V": 6.35}, {"member": "HCOO", "note": "[Ca with 1 HCOO] → [vacancy] + CaF(HCOO).", "r²SCAN+rVV10": 5.98, "HSE06-D3(BJ)": 5.93, "rev-vdW-DF2": 5.38, "RPBE": 4.02, "ωB97M-V": 6.07}, {"member": "I", "note": "[Ca with 1 I] → [vacancy] + CaFI.", "r²SCAN+rVV10": 6.38, "HSE06-D3(BJ)": 6.43, "rev-vdW-DF2": 5.75, "RPBE": 4.33, "ωB97M-V": 6.44}, {"member": "Me₂amd", "note": "[Ca with 1 Me₂amd] → [vacancy] + CaF(Me₂amd).", "r²SCAN+rVV10": 5.49, "HSE06-D3(BJ)": 5.48, "rev-vdW-DF2": 4.85, "RPBE": 3.12, "ωB97M-V": 5.55}, {"member": "NMe₂", "note": "[Ca with 1 NMe₂] → [vacancy] + CaF(NMe₂).", "r²SCAN+rVV10": 6.01, "HSE06-D3(BJ)": 5.99, "rev-vdW-DF2": 5.35, "RPBE": 3.75, "ωB97M-V": 6.13}, {"member": "OCH₃", "note": "[Ca with 1 OCH₃] → [vacancy] + CaF(OCH₃).", "r²SCAN+rVV10": 6.39, "HSE06-D3(BJ)": 6.38, "rev-vdW-DF2": 5.81, "RPBE": 4.54, "ωB97M-V": 6.51}, {"member": "acac", "note": "[Ca with 1 acac] → [vacancy] + CaF(acac).", "r²SCAN+rVV10": 5.45, "HSE06-D3(BJ)": 5.45, "rev-vdW-DF2": 4.84, "RPBE": 3.23, "ωB97M-V": 5.52}, {"member": "hfac", "note": "[Ca with 1 hfac] → [vacancy] + CaF(hfac). With 1 hfac, a ligand is mainly bonded to a neighbouring Ca atom.", "r²SCAN+rVV10": 5.63, "HSE06-D3(BJ)": 5.48, "rev-vdW-DF2": 4.88, "RPBE": 2.98, "ωB97M-V": 5.67}], "agreement": {"margin": 0.03, "all methods but RPBE": {"on_each_member's_sign": {"agree": 13, "disagree": 0}, "on_each_pair's_order": {"agree": 66, "disagree": 2, "too_close_to_tell": 10}}, "all methods": {"on_each_member's_sign": {"agree": 13, "disagree": 0}, "on_each_pair's_order": {"agree": 61, "disagree": 12, "too_close_to_tell": 5}}, "HSE06-D3(BJ) against r²SCAN+rVV10": {"on_each_member's_sign": {"agree": 13, "disagree": 0}, "on_each_pair's_order": {"agree": 67, "disagree": 0, "too_close_to_tell": 11}, "mean_difference": -0.0308, "mean_absolute_difference_as_percent_of_the_mean_size": 0.7, "mean_absolute_difference_in_changes_between_members_as_percent_of_their_mean_size": 13.2}, "rev-vdW-DF2 against r²SCAN+rVV10": {"on_each_member's_sign": {"agree": 13, "disagree": 0}, "on_each_pair's_order": {"agree": 70, "disagree": 0, "too_close_to_tell": 8}, "mean_difference": -0.629, "mean_absolute_difference_as_percent_of_the_mean_size": 10.4, "mean_absolute_difference_in_changes_between_members_as_percent_of_their_mean_size": 10.6}, "ωB97M-V against r²SCAN+rVV10": {"on_each_member's_sign": {"agree": 13, "disagree": 0}, "on_each_pair's_order": {"agree": 71, "disagree": 0, "too_close_to_tell": 7}, "mean_difference": 0.0792, "mean_absolute_difference_as_percent_of_the_mean_size": 1.3, "mean_absolute_difference_in_changes_between_members_as_percent_of_their_mean_size": 7.4}, "RPBE against r²SCAN+rVV10": {"on_each_member's_sign": {"agree": 13, "disagree": 0}, "on_each_pair's_order": {"agree": 64, "disagree": 8, "too_close_to_tell": 6}, "mean_difference": -2.07, "mean_absolute_difference_as_percent_of_the_mean_size": 34.2, "mean_absolute_difference_in_changes_between_members_as_percent_of_their_mean_size": 67.3}}}, {"quantity": "the energy of the whole removal from this site, in eV", "methods_and_checks": ["A model of a step in thermal atomic layer etching. Materials and reagents are varied systematically, so this pair needn't be a known or workable etch. Each value is the energy of its equation's right side less the left, so a large positive one is a very unfavourable step. What isn't in square brackets is a gas. Each gas is the one written molecule, though some would condense or form dimers, as those of Al and Ga do strongly. Plane-wave PAW DFT, with no zero-point terms. Learned potentials proposed the structures, r²SCAN+rVV10 converged them, and any other method is a single point on those. RPBE has no dispersion term, so can put a state that dispersion binds, as it does a large adsorbed molecule, far too high. This sort missed our check against the temperatures at which chlorosilanes and TiCl₄ begin to etch fluoride powders, which tests only an order. Over 17 cases, the energy of an atom's whole removal from one flat face in r²SCAN+rVV10 put 28 of 38 like pairs (74%) in the measured order, where the mark was 75% and chance gives 50%. Those cases rest on seven slabs, and no other ligand or sort of surface was tested. With two or more ligands on the atom, one search alone can miss a far lower form. "], "members": [{"member": "Br", "note": "[surface] + HBr → [vacancy] + CaFBr + HF.", "r²SCAN+rVV10": 6.17, "HSE06-D3(BJ)": 5.99, "rev-vdW-DF2": 5.66, "RPBE": 4.44, "ωB97M-V": 6.23}, {"member": "CH₃", "note": "[surface] + CH₄ → [vacancy] + CaF(CH₃) + HF.", "r²SCAN+rVV10": 9.33, "HSE06-D3(BJ)": 9.09, "rev-vdW-DF2": 8.62, "RPBE": 7.4, "ωB97M-V": 9.32}, {"member": "CH₃COO", "note": "[surface] + CH₃COOH → [vacancy] + CaF(CH₃COO) + HF.", "r²SCAN+rVV10": 6.13, "HSE06-D3(BJ)": 6.01, "rev-vdW-DF2": 5.57, "RPBE": 4.47, "ωB97M-V": 6.21}, {"member": "Cl", "note": "[surface] + HCl → [vacancy] + CaFCl + HF.", "r²SCAN+rVV10": 6.29, "HSE06-D3(BJ)": 6.13, "rev-vdW-DF2": 5.75, "RPBE": 4.55, "ωB97M-V": 6.36}, {"member": "C₂H₅", "note": "[surface] + C₂H₆ → [vacancy] + CaF(C₂H₅) + HF.", "r²SCAN+rVV10": 9.46, "HSE06-D3(BJ)": 9.27, "rev-vdW-DF2": 8.8, "RPBE": 7.62, "ωB97M-V": 9.52}, {"member": "H", "note": "[surface] + H₂ → [vacancy] + CaHF + HF.", "r²SCAN+rVV10": 8.83, "HSE06-D3(BJ)": 8.55, "rev-vdW-DF2": 8.15, "RPBE": 6.9, "ωB97M-V": 8.76}, {"member": "HCOO", "note": "[surface] + HCOOH → [vacancy] + CaF(HCOO) + HF.", "r²SCAN+rVV10": 6.12, "HSE06-D3(BJ)": 6.0, "rev-vdW-DF2": 5.56, "RPBE": 4.45, "ωB97M-V": 6.19}, {"member": "I", "note": "[surface] + HI → [vacancy] + CaFI + HF.", "r²SCAN+rVV10": 6.17, "HSE06-D3(BJ)": 5.97, "rev-vdW-DF2": 5.7, "RPBE": 4.45, "ωB97M-V": 6.22}, {"member": "Me₂amd", "note": "[surface] + H(Me₂amd) → [vacancy] + CaF(Me₂amd) + HF.", "r²SCAN+rVV10": 6.81, "HSE06-D3(BJ)": 6.64, "rev-vdW-DF2": 6.21, "RPBE": 5.13, "ωB97M-V": 6.87}, {"member": "NMe₂", "note": "[surface] + HNMe₂ → [vacancy] + CaF(NMe₂) + HF.", "r²SCAN+rVV10": 8.21, "HSE06-D3(BJ)": 8.06, "rev-vdW-DF2": 7.54, "RPBE": 6.41, "ωB97M-V": 8.34}, {"member": "OCH₃", "note": "[surface] + CH₃OH → [vacancy] + CaF(OCH₃) + HF.", "r²SCAN+rVV10": 7.22, "HSE06-D3(BJ)": 7.09, "rev-vdW-DF2": 6.57, "RPBE": 5.43, "ωB97M-V": 7.31}, {"member": "acac", "note": "[surface] + Hacac → [vacancy] + CaF(acac) + HF.", "r²SCAN+rVV10": 5.94, "HSE06-D3(BJ)": 5.78, "rev-vdW-DF2": 5.41, "RPBE": 4.28, "ωB97M-V": 5.95}, {"member": "hfac", "note": "[surface] + Hhfac → [vacancy] + CaF(hfac) + HF.", "r²SCAN+rVV10": 5.7, "HSE06-D3(BJ)": 5.57, "rev-vdW-DF2": 5.18, "RPBE": 4.06, "ωB97M-V": 5.76}], "agreement": {"margin": 0.03, "all methods but RPBE": {"on_each_member's_sign": {"agree": 13, "disagree": 0}, "on_each_pair's_order": {"agree": 72, "disagree": 1, "too_close_to_tell": 5}}, "all methods": {"on_each_member's_sign": {"agree": 13, "disagree": 0}, "on_each_pair's_order": {"agree": 72, "disagree": 1, "too_close_to_tell": 5}}, "HSE06-D3(BJ) against r²SCAN+rVV10": {"on_each_member's_sign": {"agree": 13, "disagree": 0}, "on_each_pair's_order": {"agree": 72, "disagree": 1, "too_close_to_tell": 5}, "mean_difference": -0.172, "mean_absolute_difference_as_percent_of_the_mean_size": 2.4, "mean_absolute_difference_in_changes_between_members_as_percent_of_their_mean_size": 3.5}, "rev-vdW-DF2 against r²SCAN+rVV10": {"on_each_member's_sign": {"agree": 13, "disagree": 0}, "on_each_pair's_order": {"agree": 76, "disagree": 0, "too_close_to_tell": 2}, "mean_difference": -0.589, "mean_absolute_difference_as_percent_of_the_mean_size": 8.3, "mean_absolute_difference_in_changes_between_members_as_percent_of_their_mean_size": 6.0}, "ωB97M-V against r²SCAN+rVV10": {"on_each_member's_sign": {"agree": 13, "disagree": 0}, "on_each_pair's_order": {"agree": 73, "disagree": 0, "too_close_to_tell": 5}, "mean_difference": 0.0508, "mean_absolute_difference_as_percent_of_the_mean_size": 0.9, "mean_absolute_difference_in_changes_between_members_as_percent_of_their_mean_size": 3.5}, "RPBE against r²SCAN+rVV10": {"on_each_member's_sign": {"agree": 13, "disagree": 0}, "on_each_pair's_order": {"agree": 72, "disagree": 0, "too_close_to_tell": 6}, "mean_difference": -1.75, "mean_absolute_difference_as_percent_of_the_mean_size": 24.7, "mean_absolute_difference_in_changes_between_members_as_percent_of_their_mean_size": 7.5}}}, {"quantity": "the energy of the whole removal from the bulk crystal, in eV", "methods_and_checks": ["A model of a step in thermal atomic layer etching. Materials and reagents are varied systematically, so this pair needn't be a known or workable etch. Each value is the energy of its equation's right side less the left, so a large positive one is a very unfavourable step. What isn't in square brackets is a gas. Each gas is the one written molecule, though some would condense or form dimers, as those of Al and Ga do strongly. Plane-wave PAW DFT, with no zero-point terms. Learned potentials proposed the structures, r²SCAN+rVV10 converged them, and any other method is a single point on those. RPBE has no dispersion term, so can put a state that dispersion binds, as it does a large adsorbed molecule, far too high. This sort missed our check against the temperatures at which chlorosilanes and TiCl₄ begin to etch fluoride powders, which tests only an order. Over 17 cases, the energy of an atom's whole removal from one flat face in r²SCAN+rVV10 put 28 of 38 like pairs (74%) in the measured order, where the mark was 75% and chance gives 50%. Those cases rest on seven slabs, and no other ligand or sort of surface was tested. With two or more ligands on the atom, one search alone can miss a far lower form. "], "members": [{"member": "Br", "note": "[Ca's share of the crystal] + HBr → CaFBr + HF.", "r²SCAN+rVV10": 4.23, "HSE06-D3(BJ)": 4.11, "rev-vdW-DF2": 3.87, "RPBE": 2.89, "ωB97M-V": 4.17}, {"member": "CH₃", "note": "[Ca's share of the crystal] + CH₄ → CaF(CH₃) + HF.", "r²SCAN+rVV10": 7.4, "HSE06-D3(BJ)": 7.21, "rev-vdW-DF2": 6.82, "RPBE": 5.84, "ωB97M-V": 7.26}, {"member": "CH₃COO", "note": "[Ca's share of the crystal] + CH₃COOH → CaF(CH₃COO) + HF.", "r²SCAN+rVV10": 4.2, "HSE06-D3(BJ)": 4.12, "rev-vdW-DF2": 3.78, "RPBE": 2.92, "ωB97M-V": 4.15}, {"member": "Cl", "note": "[Ca's share of the crystal] + HCl → CaFCl + HF.", "r²SCAN+rVV10": 4.35, "HSE06-D3(BJ)": 4.24, "rev-vdW-DF2": 3.96, "RPBE": 2.99, "ωB97M-V": 4.3}, {"member": "C₂H₅", "note": "[Ca's share of the crystal] + C₂H₆ → CaF(C₂H₅) + HF.", "r²SCAN+rVV10": 7.53, "HSE06-D3(BJ)": 7.39, "rev-vdW-DF2": 7.0, "RPBE": 6.07, "ωB97M-V": 7.46}, {"member": "H", "note": "[Ca's share of the crystal] + H₂ → CaHF + HF.", "r²SCAN+rVV10": 6.9, "HSE06-D3(BJ)": 6.67, "rev-vdW-DF2": 6.36, "RPBE": 5.35, "ωB97M-V": 6.7}, {"member": "HCOO", "note": "[Ca's share of the crystal] + HCOOH → CaF(HCOO) + HF.", "r²SCAN+rVV10": 4.18, "HSE06-D3(BJ)": 4.11, "rev-vdW-DF2": 3.77, "RPBE": 2.9, "ωB97M-V": 4.13}, {"member": "I", "note": "[Ca's share of the crystal] + HI → CaFI + HF.", "r²SCAN+rVV10": 4.24, "HSE06-D3(BJ)": 4.08, "rev-vdW-DF2": 3.9, "RPBE": 2.9, "ωB97M-V": 4.16}, {"member": "Me₂amd", "note": "[Ca's share of the crystal] + H(Me₂amd) → CaF(Me₂amd) + HF.", "r²SCAN+rVV10": 4.87, "HSE06-D3(BJ)": 4.75, "rev-vdW-DF2": 4.42, "RPBE": 3.57, "ωB97M-V": 4.81}, {"member": "NMe₂", "note": "[Ca's share of the crystal] + HNMe₂ → CaF(NMe₂) + HF.", "r²SCAN+rVV10": 6.27, "HSE06-D3(BJ)": 6.18, "rev-vdW-DF2": 5.74, "RPBE": 4.86, "ωB97M-V": 6.28}, {"member": "OCH₃", "note": "[Ca's share of the crystal] + CH₃OH → CaF(OCH₃) + HF.", "r²SCAN+rVV10": 5.28, "HSE06-D3(BJ)": 5.2, "rev-vdW-DF2": 4.77, "RPBE": 3.88, "ωB97M-V": 5.25}, {"member": "acac", "note": "[Ca's share of the crystal] + Hacac → CaF(acac) + HF.", "r²SCAN+rVV10": 4.01, "HSE06-D3(BJ)": 3.9, "rev-vdW-DF2": 3.61, "RPBE": 2.73, "ωB97M-V": 3.89}, {"member": "hfac", "note": "[Ca's share of the crystal] + Hhfac → CaF(hfac) + HF.", "r²SCAN+rVV10": 3.77, "HSE06-D3(BJ)": 3.68, "rev-vdW-DF2": 3.38, "RPBE": 2.51, "ωB97M-V": 3.7}], "agreement": {"margin": 0.03, "all methods but RPBE": {"on_each_member's_sign": {"agree": 13, "disagree": 0}, "on_each_pair's_order": {"agree": 72, "disagree": 1, "too_close_to_tell": 5}}, "all methods": {"on_each_member's_sign": {"agree": 13, "disagree": 0}, "on_each_pair's_order": {"agree": 72, "disagree": 1, "too_close_to_tell": 5}}, "HSE06-D3(BJ) against r²SCAN+rVV10": {"on_each_member's_sign": {"agree": 13, "disagree": 0}, "on_each_pair's_order": {"agree": 72, "disagree": 1, "too_close_to_tell": 5}, "mean_difference": -0.122, "mean_absolute_difference_as_percent_of_the_mean_size": 2.4, "mean_absolute_difference_in_changes_between_members_as_percent_of_their_mean_size": 3.5}, "rev-vdW-DF2 against r²SCAN+rVV10": {"on_each_member's_sign": {"agree": 13, "disagree": 0}, "on_each_pair's_order": {"agree": 75, "disagree": 0, "too_close_to_tell": 3}, "mean_difference": -0.45, "mean_absolute_difference_as_percent_of_the_mean_size": 8.7, "mean_absolute_difference_in_changes_between_members_as_percent_of_their_mean_size": 6.0}, "ωB97M-V against r²SCAN+rVV10": {"on_each_member's_sign": {"agree": 13, "disagree": 0}, "on_each_pair's_order": {"agree": 73, "disagree": 0, "too_close_to_tell": 5}, "mean_difference": -0.0746, "mean_absolute_difference_as_percent_of_the_mean_size": 1.5, "mean_absolute_difference_in_changes_between_members_as_percent_of_their_mean_size": 3.8}, "RPBE against r²SCAN+rVV10": {"on_each_member's_sign": {"agree": 13, "disagree": 0}, "on_each_pair's_order": {"agree": 72, "disagree": 0, "too_close_to_tell": 6}, "mean_difference": -1.37, "mean_absolute_difference_as_percent_of_the_mean_size": 26.5, "mean_absolute_difference_in_changes_between_members_as_percent_of_their_mean_size": 7.6}}}]}